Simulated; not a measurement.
{"formula": "BaVN2", "space_group": "Cmce", "property": "Bader charges", "method": {"name": "r²SCAN, with Bader's analysis of the density", "program": "our DFT code", "known_error": "In our tests on over 100 crystals, our DFT code's and VASP's mean charges of an element differed by 0.01 e in the median, and by about 0.3 e at most, in perchlorates, where our DFT code's match a calculation with all the electrons."}, "notes": ["A Bader charge is not an oxidation state: in a salt it's usually smaller, and in an alloy it also counts how the atoms share the space.", "Our own script averages the atoms' charges, and gives any maximum of the density on a bond between two like atoms of a non-metal or metalloid to those atoms."], "caution": "The crystal's structure or ground state is in some doubt; see the notes after the results.", "values": {"mean_charges_e": {"Ba": 1.42, "V": 1.72, "N": -1.57}, "mean_basin_volumes_Å3": {"Ba": 24.7, "V": 8.9, "N": 16.3}}, "structure": {"cell": {"a": 5.785, "b": 11.855, "c": 7.709}, "sites": [["Ba", "8f", 0, 0.1692, 0.0701], ["V", "8f", 0, 0.0549, 0.642], ["N", "8e", 0.25, 0.3838, 0.25], ["N", "8f", 0, 0.1032, 0.412]], "relaxed_in": "r²SCAN", "starting_structure": "a calculated one from the Materials Project"}, "ground_state": {"method": "r²SCAN", "program": "our DFT code", "energy_above_hull_meV_per_atom": 25, "magnetic_order": "none"}, "notes_on_the_results": {"notes": ["The remaining notes are on the crystal's structure and ground state.", "In r²SCAN, a gap as narrow as this crystal's is often half the real one, or less."]}, "run_times": {"this_property": ["Our DFT code, r²SCAN single point with Bader charges (16 atoms, 160 k-points): 29 s on 4 vCPUs (AMD EPYC)."]}}